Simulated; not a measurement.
{"formula": "NbNi2Zn", "space_group": "Fm-3m", "property": "orbital make-up of the electronic states", "method": {"name": "r²SCAN, with Löwdin's projections of the states", "program": "our DFT code", "known_error": "In our tests on 61 crystals, our DFT code and VASP agreed within 0.05 eV on a centre and 1 point on a share nine times in ten, but another choice of orbitals often changes a share by 10 to 60% of itself, and typically moves a centre by 0.1 eV, or by 0.3 for an early metal's d and 0.7 for a metal's p."}, "notes": ["Our DFT code projects the states on free atoms' orbitals, made orthogonal by Löwdin's method, and our own script averages over energy, so counts and shares are approximate.", "A shell's centre is the mean energy of the middle 80% of its filled states, over all its element's atoms, and its marks are the means around their 10% and 90% points. Its count includes its share of the bonds, so a formally empty shell has one too.", "In our tests against measurement (in arXiv:1505.05245 and arXiv:2007.11150), r²SCAN put the d states of Zn and Cd 1.6 to 3.2 eV too high.", "Energies are from the Fermi level, and states are counted down to −12 eV, or −17 for Nb 4d and Zn 3d. A shell may have gaps between its marks, so its centre is a mean and needn't be a level. Weight in a distant band can pull a mark far out, and the centre too.", "Densities of states are of both spins, and are converged to about 5%, except beside narrow peaks and in dips. Those at the Fermi level are averaged over about 0.1 eV, so beside a steep edge they take in its tail.", "The rest of the states lies in shells that aren't named, such as most elements' outer s, or in no orbital, as between the atoms. Most metals' empty p shells aren't projected on, so their neighbours' counts and shares take in part of that weight."], "structure": {"cell": {"a": 5.912}, "sites": [["Nb", "4a", 0, 0, 0], ["Ni", "8c", 0.25, 0.25, 0.25], ["Zn", "4b", 0.5, 0.5, 0.5]], "relaxed_in": "r²SCAN", "starting_structure": "a calculated one from the Alexandria database"}, "values": {"filled_shells": {"Nb 4d": {"electrons_per_atom": 4.6, "centre_eV": -2.96, "lower_mark_eV": -5.6, "upper_mark_eV": -0.5}, "Ni 3d": {"electrons_per_atom": 8.8, "centre_eV": -2.24, "lower_mark_eV": -3.6, "upper_mark_eV": -0.9}, "Zn 3d": {"electrons_per_atom": 9.9, "centre_eV": -7.31, "lower_mark_eV": -7.5, "upper_mark_eV": -6.9}}, "states_at_the_fermi_level_per_eV_per_atom": 0.96, "mean_states_per_eV_per_atom_in_ranges_from_the_fermi_level": {"−1.5 to 0 eV": 0.73, "−0.3 to 0 eV": 0.88, "0 to 0.3 eV": 0.78, "0 to 1.5 eV": 0.56}, "shares_at_the_fermi_level_percent": {"Ni 3d": 50, "Nb 4d": 39, "the rest": 11}, "states_at_the_fermi_level_per_eV_per_atom_of_its_element": {"Nb 4d": 1.49, "Ni 3d": 0.97, "Zn 3d": 0.015}}, "ground_state": {"method": "r²SCAN", "program": "our DFT code", "energy_above_hull_meV_per_atom": 33, "magnetic_order": "none"}, "notes_on_the_results": {"notes": ["Within 1.5 eV of the Fermi level the density of states, per eV and atom and averaged over about 0.1 eV, is highest (1.90) at the lower end of that range. Within 1.5 eV of the Fermi level it is lowest (0.18) at −1.00 eV."]}, "run_times": {"this_property": ["Our DFT code, r²SCAN single point with density of states (4 atoms, 10×10×10 k-mesh, 19×19×19 k-mesh for the density of states): 11 s on 4 vCPUs (AMD EPYC)."]}}